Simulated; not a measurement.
{"formula": "Sc2Pt4SnSi", "space_group": "Amm2", "property": "orbital make-up of the electronic states", "method": {"name": "r²SCAN, with Löwdin's projections of the states", "program": "our DFT code", "known_error": "In our tests on 61 crystals, our DFT code and VASP agreed within 0.05 eV on a centre and 1 point on a share nine times in ten, but another choice of orbitals often changes a share by 10 to 60% of itself, and typically moves a centre by 0.1 eV, or by 0.3 for an early metal's d and 0.7 for a metal's p."}, "notes": ["Our DFT code projects the states on free atoms' orbitals, made orthogonal by Löwdin's method, and our own script averages over energy, so counts and shares are approximate.", "A shell's centre is the mean energy of the middle 80% of its filled states, over all its element's atoms, and its marks are the means around their 10% and 90% points. Its count includes its share of the bonds, so a formally empty shell has one too.", "Energies are from the Fermi level, and states are counted down to −12 eV, or −17 for Sc 3d, Sn 5s, Sn 5p and Si 3p. A shell may have gaps between its marks, so its centre is a mean and needn't be a level. Weight in a distant band can pull a mark far out, and the centre too.", "Densities of states are of both spins, and are converged to about 5%, except beside narrow peaks and in dips. Those at the Fermi level are averaged over about 0.1 eV, so beside a steep edge they take in its tail.", "The rest of the states lies in shells that aren't named, such as most elements' outer s, or in no orbital, as between the atoms. Most metals' empty p shells aren't projected on, so their neighbours' counts and shares take in part of that weight.", "The d shell of Sc is wide enough to take in part of the neighbours' states, so its weight in the filled states and at the Fermi level can be too high.", "These states are calculated without spin–orbit coupling, which would split Pt 5d and Sn 5p."], "values": {"filled_shells": {"Sc 3d": {"electrons_per_atom": 1.8, "centre_eV": -2.75, "lower_mark_eV": -6.0, "upper_mark_eV": -0.5}, "Pt 5d": {"electrons_per_atom": 9.0, "centre_eV": -3.86, "lower_mark_eV": -5.7, "upper_mark_eV": -2.0}, "Sn 5s": {"electrons_per_atom": 1.4, "centre_eV": -8.57, "lower_mark_eV": -10.7, "upper_mark_eV": -2.3}, "Sn 5p": {"electrons_per_atom": 2.9, "centre_eV": -4.29, "lower_mark_eV": -7.1, "upper_mark_eV": -0.9}, "Si 3p": {"electrons_per_atom": 2.9, "centre_eV": -4.66, "lower_mark_eV": -7.0, "upper_mark_eV": -0.9}}, "states_at_the_fermi_level_per_eV_per_atom": 0.26, "mean_states_per_eV_per_atom_in_ranges_from_the_fermi_level": {"−1.5 to 0 eV": 0.39, "−0.3 to 0 eV": 0.26, "0 to 0.3 eV": 0.27, "0 to 1.5 eV": 0.48}, "shares_at_the_fermi_level_percent": {"Pt 5d": 33, "Sc 3d": 27, "Si 3p": 13, "Sn 5p": 12, "Sn 5s": 2, "the rest": 15}, "states_at_the_fermi_level_per_eV_per_atom_of_its_element": {"Sc 3d": 0.27, "Pt 5d": 0.17, "Sn 5s": 0.031, "Sn 5p": 0.24, "Si 3p": 0.26}}, "structure": {"cell": {"a": 7.214, "b": 3.59, "c": 10.671}, "sites": [["Sc", "2a", 0, 0, 0], ["Sc", "2b", 0.5, 0, 0.069], ["Pt", "4c", 0.2185, 0, 0.6583], ["Pt", "4c", 0.3113, 0, 0.4019], ["Sn", "2a", 0, 0, 0.2744], ["Si", "2b", 0.5, 0, 0.7938]], "relaxed_in": "r²SCAN", "starting_structure": "a calculated one from the Open Quantum Materials Database"}, "ground_state": {"method": "r²SCAN", "program": "our DFT code", "energy_above_hull_meV_per_atom": 90, "magnetic_order": "none"}, "notes_on_the_results": {"notes": ["Within 1.5 eV of the Fermi level the density of states, per eV and atom and averaged over about 0.1 eV, is highest (0.73) at +0.80 eV. Within 1.5 eV of the Fermi level it is lowest (0.26) at the Fermi level."]}, "run_times": {"this_property": ["Our DFT code, r²SCAN single point with density of states (8 atoms, 500 k-points, 3,249-point k-mesh for the density of states): 43 s on 16 vCPUs (AMD EPYC)."]}}